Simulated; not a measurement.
{"material": "amorphous Ge₃₉Si₁₇Se₄₄", "nominal_atomic_percent": {"Ge": 39.0, "Se": 44.0, "Si": 17.0}, "how_its_cells_were_made": "A learned potential (a NEP) cooled 6 melts of about 100 atoms (starting temperature 1200 K) at 0.7 K/ps, under 0.3 GPa, and another, PET-MAD, annealed them. VASP, in r²SCAN+rVV10 without spin, then relaxed each glass's atoms and volume at 0 K. The melts were cooled under a load, which was chosen to bring six trial glasses near their measured densities. So fast a quench leaves more disorder than a real glass has, and the composition may really crystallise or unmix.", "cell": "Number 4 of 6. One cell's values scatter about the glass's.", "atoms_in_the_cell": {"Ge": 39, "Se": 44, "Si": 17}, "structure": {"method": "A learned potential's quench, last relaxed in r²SCAN+rVV10 by our DFT code.", "cubic_cell_side_angstrom": 13.829, "positions_angstrom": {"Ge": [[1.83, 8.81, 3.46], [11.28, 2.6, 2.63], [5.05, 11.07, 7.03], [10.26, 4.23, 9.89], [1.51, 10.01, 5.62], [1.93, 6.09, 10.57], [13.0, 6.31, 7.57], [1.61, 4.81, 12.66], [6.06, 0.28, 8.22], [9.88, 4.94, 5.52], [2.81, 2.19, 0.18], [11.94, 2.54, 10.4], [2.98, 11.94, 4.51], [7.42, 11.47, 0.11], [5.09, 2.83, 3.26], [4.25, 8.39, 3.8], [3.44, 7.45, 12.15], [1.89, 8.48, 7.62], [3.24, 6.12, 0.63], [8.86, 3.67, 2.36], [9.18, 7.08, 0.63], [7.9, 12.69, 5.46], [11.57, 7.93, 0.5], [4.47, 6.58, 5.45], [10.66, 5.5, 7.78], [7.99, 5.37, 3.99], [3.29, 3.93, 1.83], [0.96, 13.52, 5.93], [0.37, 7.62, 9.36], [5.85, 4.61, 4.88], [3.61, 9.86, 8.61], [5.32, 7.39, 1.8], [4.54, 0.51, 4.28], [13.29, 11.86, 2.95], [12.06, 4.21, 0.58], [6.93, 11.22, 3.74], [12.99, 0.82, 7.44], [13.4, 8.14, 11.76], [13.44, 6.24, 13.64]], "Se": [[0.76, 5.15, 6.11], [10.08, 13.5, 11.99], [5.63, 13.01, 10.46], [3.39, 12.23, 13.03], [11.74, 9.64, 12.66], [3.95, 13.16, 7.13], [6.46, 3.85, 7.12], [8.02, 3.52, 10.37], [10.27, 12.92, 5.41], [10.55, 0.51, 1.47], [12.55, 12.95, 9.14], [13.45, 2.91, 8.62], [9.5, 4.7, 0.17], [9.89, 2.54, 5.23], [2.75, 0.44, 1.91], [5.84, 7.57, 7.21], [12.39, 8.98, 2.58], [6.4, 12.65, 1.95], [4.68, 9.47, 10.7], [9.22, 0.88, 8.55], [2.0, 11.46, 9.51], [4.84, 1.78, 12.83], [9.59, 9.09, 4.95], [13.75, 13.25, 13.41], [11.58, 5.7, 3.91], [10.71, 6.2, 11.23], [2.64, 1.95, 5.37], [1.9, 11.01, 2.4], [13.47, 0.54, 3.92], [13.3, 11.27, 5.44], [6.18, 6.02, 12.33], [1.62, 9.25, 12.76], [1.22, 7.02, 1.72], [9.38, 10.41, 1.24], [8.21, 9.1, 11.13], [9.56, 7.65, 8.06], [0.95, 3.71, 2.59], [12.54, 8.36, 6.36], [6.79, 2.79, 1.55], [2.01, 1.02, 10.62], [6.88, 0.94, 5.27], [5.85, 9.21, 0.16], [3.42, 5.03, 8.74], [7.29, 11.78, 7.71]], "Si": [[7.17, 5.62, 10.3], [8.94, 7.18, 10.16], [11.73, 0.59, 13.38], [11.48, 7.91, 4.4], [12.71, 2.61, 12.65], [2.86, 10.71, 11.44], [1.54, 1.69, 3.39], [10.64, 0.94, 6.74], [5.74, 5.62, 8.39], [3.95, 0.13, 11.57], [7.45, 7.89, 12.92], [10.95, 0.4, 10.03], [7.69, 7.25, 2.54], [2.56, 6.28, 6.87], [8.37, 9.46, 3.04], [4.92, 10.49, 4.7], [0.93, 1.39, 12.64]]}}, "density": {"method": "The volume that VASP's r²SCAN+rVV10 gave after the learned potential's quench.", "known_error": "It was about 4% under the measured density in 32 chalcogenide glasses and films.", "g_per_cm3": 4.26}, "thermal_conductivity": {"method": "Calculated by the harmonic theory of Allen and Feldman, in r²SCAN+rVV10 without spin, by our plane-wave PAW DFT code. That relaxed the cell's atoms again at its volume, to 0.003 eV/Å, and found its force constants by perturbation theory, at 300 eV and Γ. They were interpolated to 4×4×4 wavevectors. The long-ranged forces of the Born charges are left out in this cell, where the filled and empty levels at that k-point, which may be a defect's, lie within 0.5 eV, and the levels there are smeared by 0.05 eV. A mode's diffusivity sums its couplings to the others by the heat flux, and we gave that sum's delta function a Gaussian's standard deviation of 0.49 meV, which is four spacings of the lower half of the modes. The modes have Bose–Einstein statistics, and the structure is frozen at every temperature. Anharmonicity, the long free paths of sound waves, any electrons' heat and a film's interfaces are left out.", "known_error": "It usually reads low, and it failed its check on changes. For about 35 chalcogenide glasses and films at room temperature, it gave a median of about 0.75 of the measured value, and 0.6 to 1.15 for eight in ten. Most bulk selenides read about 0.7, as did Ge₂Sb₂Te₅, the best-measured film, while one laboratory's films and two Te-rich glasses mostly read high. It followed the changes among bulk Ge–Ga–Se glasses, but among like tellurides it did worse than assuming none. Other temperatures are unchecked, and many such glasses soften or crystallise below 600 K.", "at_300_k_w_per_m_k": 0.195, "along_x_y_and_z_at_300_k_w_per_m_k": [0.203, 0.163, 0.22], "by_temperature_w_per_m_k": {"100 K": 0.171, "150 K": 0.185, "200 K": 0.191, "250 K": 0.194, "300 K": 0.195, "400 K": 0.197, "500 K": 0.198, "600 K": 0.198}}, "run_times": ["r²SCAN+rVV10 relaxation, perturbation theory and Allen–Feldman sums in our DFT code (100 atoms): 804 s on 16 vCPUs (AMD EPYC)."]}